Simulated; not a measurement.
{"formula": "SrPtZnGe2", "space_group": "I-4m2", "property": "plasma frequency and Fermi velocity", "method": {"name": "r²SCAN", "program": "The DFT code and BoltzTraP2 26.3.1", "known_error": "In our tests on 28 metals, its plasma frequencies missed the measured ones by 13% in the median and were mostly too high, most of all in the magnets Fe and FeSn, at 1.7 and 2.6 times the measured."}, "notes": ["BoltzTraP2 interpolated the bands from 180 irreducible k-points. The sums over the Fermi surface are at 300 K, without spin–orbit coupling. The plasma frequency is Drude's, unscreened. All electrons are taken to have one mean free path λ, which isn't calculated. Correlations that make electrons heavier are left out."], "structure": {"cell": {"a": 4.306, "c": 10.629}, "sites": [["Sr", "2a", 0, 0, 0], ["Pt", "2c", 0, 0.5, 0.25], ["Zn", "2d", 0, 0.5, 0.75], ["Ge", "4e", 0, 0, 0.3784]], "relaxed_in": "r²SCAN", "starting_structure": "a calculated one from the Alexandria database"}, "values": {"plasma_frequency_eV": 5.1, "rms_fermi_velocity_1e5_m_per_s": 7.79, "resistivity_times_mean_free_path_1e-16_ohm_m2": 15.1, "lowest_plasma_frequency_eV": 4.94, "highest_plasma_frequency_eV": 5.41, "resistivity_times_mean_free_path_along_best_axis_1e-16_ohm_m2": 13.6, "resistivity_times_mean_free_path_along_worst_axis_1e-16_ohm_m2": 16.0}, "ground_state": {"method": "r²SCAN", "program": "dft", "energy_above_hull_meV_per_atom": 41, "magnetic_order": "none"}, "notes_on_the_results": {"notes": ["The plasma frequency is 4.94 eV in the ab plane and 5.41 along c, with a root mean square of 5.10. On their own k-mesh, these sums have 0.32 states per eV and atom at the Fermi level.", "The resistivity times λ is 16.0 × 10⁻¹⁶ Ω m² in the ab plane and 13.6 along c, with a harmonic mean of 15.1."]}, "run_times": {"this_property": ["r²SCAN single point with band energies, 3 runs (5 atoms, 512 k-points): from 14 s (bands at 89 k-points) to 32 s (bands at 320 k-points) on 4 vCPUs, summing to 67 s.", "BoltzTraP2, band interpolation and Boltzmann transport, 2 runs (5 atoms, 3 bands): 8 s (89 irreducible k-points) and 8 s (180 irreducible k-points) on 4 vCPUs (AMD EPYC).", "Together these used 5.5 vCPU-minutes."]}}